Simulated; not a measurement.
{"formula": "CrRu5", "space_group": "Cm", "property": "magnetic moments under pressure", "method": {"name": "r²SCAN, from cells of slightly less and more volume with the shape and atoms relaxed, at 0 K", "program": "dft", "known_error": "In our tests of r²SCAN on three strongly magnetic metals, the net moment's fall with pressure was within 12% of the measured one in two of them, but three times too small in YFe₂, and in 29 crystals whose d ln m/d ln V was 1 or more, another meta-GGA found no magnetic order in half, and typically differed by a factor of two in the rest."}, "notes": ["The remaining notes are on the crystal's structure and ground state.", "r²SCAN puts the magnetic metals Cr, Fe and Co too low in energy beside many of their compounds, so one that has been made can seem unstable, most of all where that element is among its competing phases.", "r²SCAN can give a metal moments that are too large, or that the real one lacks, and can choose the wrong order."], "caution": "The crystal's structure or ground state is in some doubt; see the notes after the results.", "structure": {"cell": {"a": 9.705, "b": 2.697, "c": 6.32, "beta": 103.68}, "sites": [["Cr", "2a", 0, 0, 0], ["Ru", "2a", 0.0582, 0, 0.6148], ["Ru", "2a", 0.3352, 0, 0.6691], ["Ru", "2a", 0.3892, 0, 0.2797], ["Ru", "2a", 0.6677, 0, 0.3334], ["Ru", "2a", 0.7259, 0, 0.9464]], "relaxed_in": "r²SCAN", "starting_structure": "a calculated one from the Alexandria database"}, "values": {"log_moment_slope_with_log_volume": 3.7, "hydrostatic_bulk_modulus_GPa": 280}, "ground_state": {"method": "r²SCAN", "program": "dft", "energy_above_hull_meV_per_atom": 34, "magnetic_order": "antiferromagnetic"}, "notes_on_the_results": {"notes": ["With 2% less and more volume (steps of 0.02 in ln V), and the shape and atoms relaxed, in the same magnetic order, the pressure changes by +5.87 and −5.33 GPa, which is a bulk modulus of 280 GPa. Each 1% of volume changes a by 0.33%, b by 0.34% and c by 0.33%, and the angles too.", "The integral of the spin density's size, which is 0.56 μB per atom, changes by −7.58% when squeezed and by +7.20% when stretched, so d ln m/d ln V is 3.70.", "The remaining notes are on the crystal's structure and ground state.", "In its magnetic order, a distortion strains the crystal by up to 0.2% and shifts atoms by up to 0.02 Å, which is averaged out in the structure that is given."]}, "run_times": {"this_property": ["r²SCAN relaxation in a fixed cell, 9 runs (12 atoms, 594 k-points, spin-polarised): from 61 s (3 steps) to 2.5 min (4 steps) on 16 vCPUs (AMD EPYC), summing to 16 min."]}}